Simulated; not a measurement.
{"material": "amorphous SiO₂/largely crystalline HfO₂ with an oxide layer of 50% Ba and 50% P", "family": "dipole layers between amorphous silica and largely crystalline hafnia", "design": {"dopant": "P", "codopant": "Ba", "share": 50}, "added_cations_1e14_per_cm2": {"Ba": 3.63, "P": 3.63}, "method": "Learned potentials made this structure. NEP89 quenched the two films, and PET-MAD relaxed them, and then, with every mass set to 25 u, melted the middle of the stack at 5000 K, held it at 3200 K for 4.5 ps, cooled it to 1400 K in 9 ps and then to 100 K, and relaxed it. r²SCAN at 500 eV (PAW, Γ point, dipole correction) then relaxed it for up to 12 steps, towards 0.12 eV/Å. Atoms tagged 0 stayed where the potentials put them, and those tagged 2 moved as one body. The undoped stacks' and crystalline oxides' values were calculated beforehand in the DFT code, with the same PAW files. A threshold shift is the vacuum step of a blank, which is the same stack with a layer of HfO₂, less this stack's. In trials with P alone, no chain of bonds joined the silica to the hafnia in 3 of 16 cells. The shift of such a cell is that of two separate faces with the oxide between them, and not of a bonded gate stack.", "check_against_measurements": "This method missed its check: for six elements, differences between mean shifts were 0.32 V off, where 0.25 was allowed and predicting no change gives 0.44. That supports a large change's direction, and not its size. The other quantities are unchecked. No measured shift was compared for Ba. No measured shift was compared for P.", "limits": "There is no silicon channel, gate metal or fixed charge, and the layer was put at the interface by hand. The potentials have no explicit long-range electrostatics. PET-MAD's energies favour large dipoles more than r²SCAN's do, so it probably exaggerates differences between layers. The slab's free faces can set its gap. The melt's height is fixed by an assumed volume for each oxide, which the added thickness mostly repeats.", "note": "This is one small glass. Its step scatters from glass to glass by 0.6 to 1.2 V, depending on the layer, so only the mean of many is a prediction. A state's shares are as the DFT code divides it among the atoms, and another division would give other shares.", "zero_of_the_shifts": "The blank only adds HfO₂ to HfO₂, which should shift nothing, yet its vacuum step lies 0.26 ± 0.05 V from that of the stack with no layer, for an unknown cause. So the zero of these shifts is unsure by about that much, and those from the blank were mostly more negative than the measured ones.", "threshold_shift_of_all_cells_V": {"mean": -0.84, "standard_error": 0.082, "cells": 128, "mean_from_the_stack_with_no_layer": -0.575}, "r2SCAN": {"vacuum_step_hafnia_less_silica_eV": -1.849, "slab_gap_eV": 3.787, "highest_filled_state_shares": {"O": 0.94, "Si": 0.04, "Hf": 0.0, "P": 0.0, "Ba": 0.02}, "lowest_empty_state_shares": {"O": 0.41, "Si": 0.0, "Hf": 0.58, "P": 0.0, "Ba": 0.0}, "threshold_shift_V": 0.256, "largest_force_left_eV_per_angstrom": 0.103, "dopants": {"Ba": {"effective_coordination_number": 5.94, "oxygen_bond_angstrom": 2.744, "share_of_its_oxygens_on_Si": 0.32, "share_of_its_oxygens_on_Hf": 0.42}, "P": {"effective_coordination_number": 3.91, "oxygen_bond_angstrom": 1.538, "share_of_its_oxygens_on_Si": 0.06, "share_of_its_oxygens_on_Hf": 0.62}}, "Si_O_Si_bridges": 46, "oxygens_on_one_Si": 4, "O_O_bonds": 0}, "structure_from_the_learned_potentials": {"cell_angstrom": [10.5, 10.5, 30.0], "elements": "O O O Si O Si O Si O O O Si Si O Si O Si O O Si O O O Si Si O O O Si Si O Si O Si O Si O Si O Si O O Si O Si O O O O Si O O O O O O O O O O Si O Si O Si O O O O O Si O O O O O Hf O Hf Hf Hf Hf O O O O Hf O O Hf O O Hf O O Hf O O Hf O O O Hf O O O O Hf O Hf Hf O O O Hf O Hf O Hf O Hf O O Hf O O O O O O O O O O Hf Hf O Hf O Hf O O Hf O O O O O P Ba Ba Ba P Ba O O O O O O P O P O O O", "tags": "0001011001011100000101101101110001101010100110110100101011000011010100011111211122112121222222122211211121212212221112121112222121121121221221121111111111111111111111", "positions_angstrom": [[5.747, 2.725, 7.63], [1.735, 3.892, 5.661], [0.318, 4.396, 7.808], [6.212, 3.15, 9.079], [6.294, 5.914, 7.49], [4.845, 4.111, 11.527], [1.598, 4.016, 10.059], [0.259, 4.372, 6.18], [9.318, 0.576, 5.4], [8.314, 5.538, 12.193], [5.131, 6.697, 5.394], [9.855, 9.883, 10.833], [0.535, 4.964, 9.295], [0.571, 8.622, 14.463], [8.843, 1.992, 6.06], [10.344, 5.91, 5.777], [7.461, 5.685, 8.592], [9.013, 8.357, 6.04], [1.593, 8.544, 7.764], [6.845, 9.302, 11.088], [6.5, 4.325, 5.439], [5.648, 9.124, 9.952], [10.173, 10.106, 12.386], [5.953, 2.95, 6.041], [1.522, 8.057, 9.309], [4.055, 5.846, 16.085], [3.918, 0.04, 8.626], [9.63, 4.772, 10.112], [9.227, 4.242, 11.605], [4.282, 8.967, 9.027], [9.634, 3.344, 5.57], [9.035, 6.769, 6.242], [1.346, 0.962, 8.432], [1.744, 3.533, 11.606], [5.261, 1.257, 17.047], [6.416, 5.857, 5.861], [0.453, 8.874, 10.193], [2.049, 9.017, 6.281], [6.672, 1.857, 9.912], [10.226, 0.905, 8.463], [7.138, 6.445, 9.965], [4.352, 7.884, 7.733], [3.193, 3.701, 6.389], [1.091, 6.49, 9.331], [6.975, 6.352, 11.575], [0.735, 9.336, 5.424], [3.032, 8.345, 9.894], [5.676, 5.448, 11.966], [9.304, 1.963, 7.629], [6.911, 1.913, 11.514], [8.743, 6.346, 7.814], [9.842, 10.011, 7.736], [8.263, 2.883, 11.756], [4.4, 3.028, 5.476], [8.37, 9.258, 10.544], [3.531, 5.275, 6.87], [5.038, 3.923, 9.913], [5.623, 2.758, 12.177], [7.236, 1.981, 5.725], [2.794, 10.474, 6.388], [9.833, 9.723, 6.136], [7.792, 6.409, 5.286], [0.136, 10.071, 13.966], [1.118, 0.714, 14.516], [3.943, 6.858, 6.496], [9.84, 0.811, 10.028], [7.516, 4.09, 8.909], [0.226, 4.126, 12.316], [2.828, 7.73, 5.683], [3.059, 2.506, 7.512], [2.815, 0.906, 7.741], [6.775, 0.297, 11.894], [0.481, 2.724, 18.975], [7.912, 0.54, 18.665], [9.259, 0.188, 20.762], [7.22, 6.049, 16.596], [0.432, 5.484, 24.284], [0.13, 7.875, 18.861], [7.387, 7.128, 20.455], [0.282, 6.922, 20.532], [2.183, 8.149, 23.179], [7.431, 5.485, 24.284], [8.115, 8.274, 14.967], [8.818, 4.402, 17.659], [7.433, 6.737, 22.7], [6.12, 5.856, 19.349], [9.181, 8.148, 23.182], [5.535, 2.674, 21.038], [7.43, 4.013, 22.896], [5.678, 2.897, 23.186], [0.431, 9.263, 22.896], [9.18, 4.337, 24.711], [7.433, 0.232, 24.29], [7.429, 1.486, 22.708], [8.882, 5.716, 20.391], [0.432, 0.232, 24.29], [5.686, 9.585, 24.711], [2.181, 4.335, 24.713], [9.332, 9.471, 19.037], [2.174, 7.588, 21.001], [7.434, 9.266, 22.892], [8.01, 3.904, 15.424], [5.634, 3.868, 19.349], [7.494, 3.15, 19.546], [5.676, 1.529, 24.662], [0.802, 5.107, 19.88], [2.18, 6.777, 24.651], [7.551, 1.346, 20.53], [5.681, 6.78, 24.653], [3.93, 5.485, 24.282], [0.586, 1.152, 20.504], [3.928, 4.012, 22.893], [9.179, 9.584, 24.714], [9.183, 1.527, 24.662], [6.199, 10.062, 18.028], [9.143, 8.133, 21.018], [2.199, 3.84, 19.332], [2.179, 1.525, 24.664], [5.349, 6.726, 17.347], [5.679, 4.339, 24.708], [3.947, 6.802, 20.482], [5.588, 7.853, 21.081], [5.805, 0.256, 20.144], [2.179, 2.894, 23.188], [0.431, 6.736, 22.698], [3.932, 6.737, 22.698], [2.184, 9.583, 24.709], [2.271, 2.615, 20.984], [9.184, 6.778, 24.656], [1.568, 6.294, 16.112], [3.812, 7.198, 18.593], [0.431, 1.485, 22.706], [0.432, 0.129, 18.762], [5.38, 8.574, 16.95], [9.179, 2.897, 23.187], [9.398, 4.001, 19.564], [3.928, 1.486, 22.706], [5.684, 8.149, 23.179], [9.356, 2.683, 21.088], [3.934, 0.232, 24.289], [3.936, 9.265, 22.895], [7.375, 8.441, 18.936], [3.94, 1.048, 20.662], [0.431, 4.012, 22.896], [3.818, 10.487, 18.546], [6.763, 7.917, 12.021], [9.417, 9.312, 16.906], [2.266, 0.081, 20.843], [3.877, 1.267, 17.674], [1.816, 8.802, 17.024], [3.323, 1.898, 14.033], [10.342, 2.017, 16.35], [2.619, 5.194, 16.107], [9.806, 6.43, 14.66], [9.186, 0.05, 14.758], [2.708, 1.47, 16.772], [2.416, 4.163, 15.023], [7.239, 10.311, 16.246], [6.255, 3.965, 17.381], [3.293, 4.214, 12.001], [8.429, 9.526, 15.714], [2.55, 4.439, 17.484], [7.56, 4.54, 16.706], [1.914, 2.044, 12.01], [3.934, 2.408, 18.852], [3.855, 4.805, 20.105]]}, "structure_after_r2SCAN": {"cell_angstrom": [10.5, 10.5, 30.0], "elements": "O O O Si O Si O Si O O O Si Si O Si O Si O O Si O O O Si Si O O O Si Si O Si O Si O Si O Si O Si O O Si O Si O O O O Si O O O O O O O O O O Si O Si O Si O O O O O Si O O O O O Hf O Hf Hf Hf Hf O O O O Hf O O Hf O O Hf O O Hf O O Hf O O O Hf O O O O Hf O Hf Hf O O O Hf O Hf O Hf O Hf O O Hf O O O O O O O O O O Hf Hf O Hf O Hf O O Hf O O O O O P Ba Ba Ba P Ba O O O O O O P O P O O O", "tags": "0001011001011100000101101101110001101010100110110100101011000011010100011111211122112121222222122211211121212212221112121112222121121121221221121111111111111111111111", "positions_angstrom": [[5.747, 2.725, 7.63], [1.735, 3.892, 5.661], [0.318, 4.396, 7.808], [6.211, 3.146, 9.082], [6.294, 5.914, 7.49], [4.822, 4.05, 11.542], [1.563, 3.941, 10.084], [0.259, 4.372, 6.18], [9.318, 0.576, 5.4], [8.266, 5.48, 12.166], [5.131, 6.697, 5.394], [9.799, 9.775, 10.743], [0.554, 4.928, 9.301], [0.236, 8.017, 14.249], [8.843, 1.992, 6.06], [10.344, 5.91, 5.777], [7.461, 5.685, 8.592], [9.013, 8.357, 6.04], [1.593, 8.544, 7.764], [6.829, 9.259, 11.05], [6.5, 4.325, 5.439], [5.616, 9.099, 9.947], [10.089, 9.875, 12.309], [5.953, 2.95, 6.041], [1.531, 8.008, 9.288], [3.82, 5.378, 15.957], [3.918, 0.04, 8.626], [9.628, 4.783, 10.094], [9.203, 4.213, 11.559], [4.264, 8.962, 9.019], [9.634, 3.344, 5.57], [9.035, 6.769, 6.242], [1.346, 0.962, 8.432], [1.706, 3.49, 11.646], [4.883, 0.702, 16.846], [6.416, 5.857, 5.861], [0.408, 8.783, 10.121], [2.049, 9.017, 6.281], [6.674, 1.836, 9.888], [10.226, 0.905, 8.463], [7.108, 6.425, 9.966], [4.352, 7.884, 7.733], [3.193, 3.701, 6.389], [1.163, 6.43, 9.315], [6.93, 6.318, 11.572], [0.735, 9.336, 5.424], [3.02, 8.341, 9.893], [5.635, 5.41, 11.972], [9.304, 1.963, 7.629], [6.903, 1.875, 11.49], [8.743, 6.346, 7.814], [9.842, 10.011, 7.736], [8.261, 2.846, 11.714], [4.4, 3.028, 5.476], [8.311, 9.191, 10.414], [3.531, 5.275, 6.87], [5.031, 3.893, 9.922], [5.617, 2.702, 12.158], [7.236, 1.981, 5.725], [2.794, 10.474, 6.388], [9.833, 9.723, 6.136], [7.792, 6.409, 5.286], [-0.12, 9.519, 13.872], [0.85, 0.068, 14.609], [3.943, 6.858, 6.496], [9.832, 0.747, 10.024], [7.516, 4.09, 8.909], [0.181, 4.111, 12.313], [2.828, 7.73, 5.683], [3.059, 2.506, 7.512], [2.815, 0.906, 7.741], [6.798, 0.253, 11.852], [0.178, 2.191, 18.844], [7.619, 0.05, 18.516], [8.936, -0.352, 20.636], [6.898, 5.419, 16.514], [0.128, 4.922, 24.145], [-0.168, 7.359, 18.721], [7.083, 6.6, 20.306], [-0.02, 6.382, 20.378], [1.879, 7.587, 23.04], [7.126, 4.923, 24.145], [7.796, 7.629, 15.006], [8.485, 3.737, 17.494], [7.128, 6.175, 22.561], [5.811, 5.319, 19.226], [8.877, 7.586, 23.043], [5.22, 2.121, 20.916], [7.125, 3.451, 22.757], [5.374, 2.335, 23.047], [0.126, 8.701, 22.757], [8.875, 3.775, 24.572], [7.128, -0.33, 24.151], [7.125, 0.924, 22.569], [8.581, 5.195, 20.208], [0.127, -0.33, 24.151], [5.382, 9.023, 24.572], [1.877, 3.773, 24.575], [9.025, 8.934, 18.926], [1.87, 7.038, 20.862], [7.13, 8.704, 22.754], [7.584, 3.276, 15.274], [5.315, 3.338, 19.239], [7.18, 2.654, 19.48], [5.372, 0.967, 24.523], [0.498, 4.586, 19.685], [1.875, 6.215, 24.513], [7.239, 0.821, 20.395], [5.377, 6.218, 24.515], [3.626, 4.923, 24.143], [0.27, 0.635, 20.38], [3.623, 3.45, 22.755], [8.875, 9.022, 24.575], [8.878, 0.965, 24.523], [5.893, 9.573, 17.863], [8.838, 7.596, 20.874], [1.894, 3.308, 19.172], [1.874, 0.963, 24.526], [5.085, 6.253, 17.228], [5.374, 3.777, 24.569], [3.645, 6.264, 20.341], [5.291, 7.312, 20.948], [5.508, -0.272, 19.987], [1.875, 2.332, 23.05], [0.126, 6.174, 22.56], [3.627, 6.175, 22.56], [1.879, 9.021, 24.57], [1.971, 2.076, 20.835], [8.879, 6.216, 24.517], [1.33, 5.788, 16.07], [3.537, 6.691, 18.459], [0.127, 0.923, 22.568], [0.111, -0.396, 18.641], [5.075, 8.092, 16.798], [8.875, 2.335, 23.049], [9.097, 3.469, 19.41], [3.624, 0.924, 22.568], [5.38, 7.587, 23.041], [9.068, 2.149, 20.946], [3.629, -0.33, 24.15], [3.631, 8.703, 22.756], [7.07, 7.916, 18.778], [3.618, 0.509, 20.526], [0.127, 3.45, 22.758], [3.499, 9.966, 18.417], [6.743, 7.893, 12.008], [9.154, 8.874, 16.773], [1.944, -0.448, 20.714], [3.54, 0.749, 17.554], [1.547, 8.306, 16.872], [3.026, 1.408, 14.029], [9.848, 1.228, 16.397], [2.397, 4.706, 15.996], [9.569, 5.828, 14.677], [8.846, -0.598, 14.542], [2.329, 1.0, 16.732], [2.198, 3.72, 14.88], [6.96, 9.792, 16.1], [5.918, 3.327, 17.283], [3.264, 4.129, 11.998], [8.13, 8.956, 15.587], [2.373, 3.922, 17.358], [7.2, 3.903, 16.57], [1.783, 1.985, 12.037], [3.661, 1.874, 18.731], [3.525, 4.275, 19.996]]}, "run_times": ["melt and quench of 2 cells with the learned potential PET-MAD, 64 runs (166 atoms): 2,567 to 7,205 s each on 4 vCPUs (AMD EPYC, Intel Xeon).", "r²SCAN relaxation, 128 runs (166 atoms): 124 to 1,775 s each on 16 vCPUs (AMD EPYC, Intel Xeon).", "HSE06 single point, 4 runs (166 atoms): 391 to 830 s each on 16 vCPUs (AMD EPYC)."]}